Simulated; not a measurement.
{"formula": "TaCo3", "space_group": "R-3m", "property": "plasma frequency and Fermi velocity", "method": {"name": "r²SCAN", "program": "The DFT code and BoltzTraP2 26.3.1", "known_error": "In our tests on 28 metals, its plasma frequencies missed the measured ones by 13% in the median and were mostly too high, most of all in the magnets Fe and FeSn, at 1.7 and 2.6 times the measured."}, "notes": ["BoltzTraP2 interpolated the bands from 1169 irreducible k-points. The sums over the Fermi surface are at 300 K, without spin–orbit coupling. The plasma frequency is Drude's, unscreened. All electrons are taken to have one mean free path λ, which isn't calculated. Correlations that make electrons heavier are left out.", "These are the figures of the magnetic order that is given, and can change much with that order.", "The remaining notes are on the crystal's structure and ground state.", "r²SCAN puts the magnetic metals Cr, Fe and Co too low in energy beside many of their compounds, so one that has been made can seem unstable, most of all where that element is among its competing phases.", "r²SCAN can give a metal moments that are too large, or that the real one lacks, and can choose the wrong order."], "values": {"plasma_frequency_eV": 2.79, "rms_fermi_velocity_1e5_m_per_s": 2.15, "resistivity_times_mean_free_path_1e-16_ohm_m2": 18.1, "lowest_plasma_frequency_eV": 2.55, "highest_plasma_frequency_eV": 2.9, "resistivity_times_mean_free_path_along_best_axis_1e-16_ohm_m2": 17.4, "resistivity_times_mean_free_path_along_worst_axis_1e-16_ohm_m2": 19.8, "spin_polarisation_of_current_percent": -16}, "structure": {"cell": {"a": 5.13, "c": 18.709}, "sites": [["Ta", "3a", 0, 0, 0], ["Ta", "6c", 0, 0, 0.218], ["Co", "9e", 0.5, 0, 0], ["Co", "18h", 0.1753, 0.8247, 0.1102]], "relaxed_in": "r²SCAN", "starting_structure": "a measured one from the Crystallography Open Database"}, "ground_state": {"method": "r²SCAN", "program": "dft", "energy_above_hull_meV_per_atom": 21, "magnetic_order": "ferromagnetic"}, "notes_on_the_results": {"notes": ["The plasma frequency is 2.90 eV in the ab plane and 2.55 along c, with a root mean square of 2.79.", "The resistivity times λ is 17.4 × 10⁻¹⁶ Ω m² in the ab plane and 19.8 along c, with a harmonic mean of 18.1.", "The mean plasma frequency is 1.81 eV for the majority spin and 2.12 eV for the minority spin, which add in squares. In these sums the two spins have 0.03 and 0.73 states per eV and atom, with root-mean-square velocities of 6.67 and 1.67 × 10⁵ m/s. With one relaxation time, the current's spin polarisation is 16%, in favour of the minority spin."]}, "run_times": {"this_property": ["r²SCAN single point with band energies, 10 runs (12 atoms, 784 k-points, spin-polarised): from 52 s (bands at 256 k-points) to 82 s (bands at 390 k-points) on 16 vCPUs, summing to 11 min.", "BoltzTraP2, band interpolation and Boltzmann transport, 4 runs (12 atoms, 22 bands): from 10 s (72 irreducible k-points) to 16 s (1,169 irreducible k-points) on 4 vCPUs (AMD EPYC), summing to 46 s.", "Together these used 2.9 vCPU-hours."]}}